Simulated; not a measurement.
{"formula": "Ca5V3O13", "space_group": "P6_3/m", "property": "vacancy", "of": {"defect": "V vacancy", "charge": 0}, "method": {"name": "r²SCAN supercell, relaxed in a fixed cell", "program": "dft", "known_error": "In 25 pure metals the vacancy's energy was 0.3 eV from the measured one on average and up to 1.1 eV off, and five vacancies other than O's in compounds with a gap were 0.2 to 1.1 eV too low; no alloy or metallic compound was checked, and of magnetic compounds only two oxides, whose O vacancies were 0.3 and 0.9 eV too high."}, "notes": ["Only the neutral defect was calculated, though in a crystal with a gap a charged one may cost less.", "The remaining notes are on the crystal's structure and ground state.", "Where the moments lie on non-metals, the gap in r²SCAN can be far narrower than a hybrid functional's.", "r²SCAN can choose the wrong magnetic order, or give one to a crystal that really has none."], "caution": "Some of these results are doubtful; see the notes after them.", "values": {"formation_energy_with_its_atom_put_in_its_element_eV": null, "element_as": null, "change_of_net_moment_muB": null}, "structure": {"cell": {"a": 9.872, "c": 6.879}, "sites": [["Ca", "4f", "1/3", "2/3", 0.0027], ["Ca", "6h", 0.2534, 0.0135, 0.25], ["V", "6h", 0.4037, 0.3733, 0.25], ["O", "2a", 0, 0, 0.25], ["O", "6h", 0.1649, 0.6642, 0.25], ["O", "6h", 0.5313, 0.1369, 0.25], ["O", "12i", 0.0884, 0.3396, 0.5545]], "relaxed_in": "r²SCAN", "starting_structure": "a calculated one from the Materials Project"}, "ground_state": {"method": "r²SCAN", "program": "dft", "energy_above_hull_meV_per_atom": 9, "magnetic_order": "antiferromagnetic"}, "notes_on_the_results": {"notes": ["Those differ slightly, which adds to the error of any difference between the runs, and can by itself fail a check.", "Its energy isn't settled. It changes the moments of atoms over 5.2 Å away by up to 1.2 μB, so the supercell has left the crystal's magnetic state. In a supercell of 126 atoms that repeats every 12.0 Å, the calculation gave 11.76 eV for the vacancy, against bcc V (space group Im-3m). The cell's net moment changed by 3.00 μB. A lone vacancy's energy in this crystal may be very different, so nothing here counts as a value. A learned potential (PET-OMat) finds the crystal itself ready to distort, which may be its own error, so DFT started from the undistorted crystal. There was no general search for other minima, and one may be lower. Nine further starting structures for DFT had a new bond or two between the vacancy's anions, or one anion moved into the empty site. One of the first kind gave the lowest form.", "The remaining notes are on the crystal's structure and ground state.", "The crystal's relaxation began in space group P6_3 with 42 atoms in the primitive cell, and ended within 0.03 Å of the higher symmetry of space group P6_3/m."]}, "run_times": {"this_property": ["The learned potential PET-OMat, relaxations of a supercell with a vacancy (125 atoms, 1 defect position): 5.5 min on 16 vCPUs (AMD EPYC).", "r²SCAN relaxation in a fixed cell, 7 runs (4 k-points, spin-polarised): from 1.9 min (125 atoms, 12 steps) to 11 min (125 atoms, 31 steps) on 16 vCPUs, summing to 33 min.", "r²SCAN relaxation in a fixed cell (125 atoms, 4 k-points, spin-polarised, 11 steps): 11 s on one H100 GPU.", "r²SCAN single point (42 atoms, 81 k-points, spin-polarised): 4 s on one H100 GPU.", "r²SCAN single point (42 atoms, 12 k-points, spin-polarised): 30 s on 4 vCPUs (Intel Xeon 6975P-C).", "r²SCAN single point, 2 runs (125 atoms, 3×3×3 k-mesh, spin-polarised): 4.3 to 10 min each on 16 vCPUs.", "r²SCAN relaxation in a fixed cell, 3 runs (125 atoms, 4 k-points, spin-polarised): from 2.5 min (21 steps) to 5.5 min (44 steps) on one H100 GPU, summing to 11 min.", "Together these used 14 vCPU-hours and 11 min of an H100.", "Its runs, timed or not, include those on the perfect crystal, but not any shared ones behind its element's energy."]}}